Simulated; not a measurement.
{"formula": "V3IBr7", "space_group": "Cm", "property": "band gap", "method": {"name": "HSE06, without phonons or spin–orbit coupling, but for the values that name the coupling", "program": "dft", "known_error": "In our tests on 44 magnetic insulators of 3d metals, HSE06 missed the measured gap, mostly an edge of absorption, by 0.7 eV on average, and was usually too wide."}, "notes": ["The least direct gap is taken within one spin.", "HSE06 can hold up moments and open a false gap in a compound that is really a metal, as many with one d electron or a mixed valence are.", "That is with the moments along c, and is only an estimate, since a magnet's band edges may be other states in the two methods.", "Coordinates of k are in the reciprocal axes of the conventional cell.", "The remaining notes are on the crystal's structure and ground state.", "r²SCAN+U+rVV10 can choose the wrong magnetic order, or give one to a crystal that really has none.", "With a U, an order of the d orbitals can distort a crystal far more than it really does."], "values": {"band_gap_eV": 1.21, "gap_type": "indirect, but nearly direct", "valence_top_at": "zone-boundary point k = (0.5, 0.5, 0)", "conduction_bottom_at": "zone-boundary point k = (1, 0, 0)", "least_direct_gap_eV": 1.24, "least_direct_gap_at": "zone-boundary point k = (0.5, 0.5, −0.5)", "band_gap_with_spin_orbit_eV": 1.21, "sizes_of_the_largest_moments_within_atomic_spheres_μB": {"V": 2.54}}, "structure": {"cell": {"a": 13.127, "b": 7.546, "c": 6.239, "beta": 90.1}, "sites": [["V", "2a", 0, 0, 0], ["V", "4b", 0.2472, 0.2473, 0.9976], ["I", "2a", 0.8311, 0, 0.7225], ["Br", "2a", 0.1662, 0, 0.2445], ["Br", "2a", 0.3234, 0, 0.7713], ["Br", "2a", 0.6707, 0, 0.2186], ["Br", "4b", 0.089, 0.243, 0.7716], ["Br", "4b", 0.407, 0.2538, 0.2205]], "relaxed_in": "r²SCAN+U+rVV10 (U = 1 eV on V)", "starting_structure": "a guess, made by putting other elements into another crystal's structure, and relaxing or resizing it with learned potentials"}, "ground_state": {"method": "r²SCAN+U+rVV10", "program": "dft", "energy_above_hull_meV_per_atom": 21, "band_gap_eV": 0.28, "band_gap_with_spin_orbit_eV": 0.28, "magnetic_order": "ferromagnetic"}, "notes_on_the_results": {"notes": ["Both edges belong to the majority spin.", "Spin–orbit coupling doesn't change the gap in r²SCAN+U+rVV10 on this structure, and so is taken not to change HSE06's.", "The coupling changes the ground state's gap by at most a third, and on average narrows its direct gaps by under a third of the least one, so the bands are taken not to be inverted by it.", "The remaining notes are on the crystal's structure and ground state.", "The crystal's relaxation began in space group P3m1 with 11 atoms in the primitive cell, and didn't keep that symmetry."]}, "run_times": {"this_property": ["HSE06 single point with band energies, 2 runs (11 atoms, 36 k-points, spin-polarised): 2.0 min (bands at 18 k-points) and 2.4 min (bands at 11 k-points) on 16 vCPUs (Intel Xeon)."]}}